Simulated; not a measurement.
{"formula": "K3Ag2F7", "space_group": "Ccce", "property": "magnetic ground state among collinear orders", "method": {"name": "r²SCAN", "program": "dft", "known_error": "On oxides and halides that come out as metals without a U in our tests, it told rightly whether a magnet has a net moment or is an antiferromagnet in 25 of 44, and gave moments to 32 of 38 that have no magnetic order. Its competing phases and elements may have used one too. Put on one zero, their energies agreed within 0.13 meV per atom in nine of ten, but about one magnetic run in fifty ended in another state."}, "caution": "Some of these results are doubtful; see the notes after them.", "structure": {"origin_choice": 2, "cell": {"a": 6.115, "b": 21.645, "c": 6.114}, "sites": [["K", "4a", 0, 0.25, 0.25], ["K", "8f", 0, 0.0671, 0.25], ["Ag", "8f", 0, 0.651, 0.25], ["F", "4b", 0, 0.25, 0.75], ["F", "8f", 0, 0.5507, 0.25], ["F", "16i", 0.2357, 0.1542, 0.0138]], "relaxed_in": "r²SCAN", "starting_structure": "a measured one from the Crystallography Open Database"}, "values": {"magnetic_order": "none", "kind_of_order_is_decided_in_this_method": true, "net_moment_μB_per_formula_unit": 0.0}, "ground_state": {"method": "r²SCAN", "program": "dft", "energy_above_hull_meV_per_atom": 15}, "notes_on_the_results": {"notes": ["Weak moments appear on a coarse mesh of k-points, but not on the finest.", "By the formula's charges, there are holes on its Ag or its anions, which r²SCAN may spread too far. So the real crystal may have moments or a gap, as most other salts with such holes do in our calculations."]}}